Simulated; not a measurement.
{"formula": "ScAu6Zn6", "space_group": "Immm", "property": "electric field gradients and quadrupole couplings", "method": {"name": "r²SCAN", "program": "dft", "known_error": "These runs use's own PAW data, which differ from the ground state's."}, "notes": ["The gradients are for atoms at rest. Vzz is the tensor's principal value of largest size. A coupling is the size of eQVzz/h, for the isotope's tabulated quadrupole moment Q (Stone, IAEA, INDC(NDS)-0833, 2021). A site's number counts its element's sites in the structure's order.", "Spin–orbit coupling is left out, which can move the gradients at and beside Au. In our tests it moved some heavy elements' by next to nothing, and Bi's in Bi₂Se₃ by over half."], "caution": "Some of these results are doubtful; see the notes after them.", "values": {"sites": {"Sc": {"Vzz_1e21_V_per_m2": 0.92, "asymmetry": 0.86, "isotope": "45Sc", "quadrupole_coupling_size_MHz": 4.91, "highest_NQR_line_MHz": 0.969}, "Au1": {"Vzz_1e21_V_per_m2": 7.62, "asymmetry": 0.33, "Vzz_axis": "along b (along its bonds to Au and Sc)", "isotope": "197Au", "quadrupole_coupling_size_MHz": 101, "highest_NQR_line_MHz": 51.3}, "Au2": {"Vzz_1e21_V_per_m2": 5.87, "asymmetry": 0.75, "Vzz_axis": "along a", "isotope": "197Au", "quadrupole_coupling_size_MHz": 77.7, "highest_NQR_line_MHz": 42.3}, "Au3": {"Vzz_1e21_V_per_m2": -9.98, "asymmetry": 0.61, "Vzz_axis": "along b", "isotope": "197Au", "quadrupole_coupling_size_MHz": 132, "highest_NQR_line_MHz": 69.9}, "Zn1": {"Vzz_1e21_V_per_m2": 1.61, "asymmetry": 0.7, "isotope": "67Zn", "quadrupole_coupling_size_MHz": 4.74, "highest_NQR_line_MHz": 1.32}, "Zn2": {"Vzz_1e21_V_per_m2": 2.25, "asymmetry": 0.57, "isotope": "67Zn", "quadrupole_coupling_size_MHz": 6.64, "highest_NQR_line_MHz": 1.88}}}, "structure": {"cell": {"a": 5.175, "b": 8.903, "c": 9.185}, "sites": [["Sc", "2a", 0, 0, 0], ["Au", "4g", 0, 0.3306, 0], ["Au", "4i", 0, 0, 0.3336], ["Au", "4j", 0.5, 0, 0.1667], ["Zn", "4h", 0, 0.2546, 0.5], ["Zn", "8k", 0.25, 0.25, 0.25]], "relaxed_in": "r²SCAN", "starting_structure": "a calculated one from the Alexandria database"}, "ground_state": {"method": "r²SCAN", "program": "dft", "energy_above_hull_meV_per_atom": 14, "magnetic_order": "none"}, "notes_on_the_results": {"notes": ["At Au1, a coarser mesh of k-points changes the gradient by 6%.", "At Au2, a coarser mesh of k-points changes the gradient by 7%.", "By Löwdin's projections in the DFT code, Au1's d orbitals hold 9.77 electrons, and dxy + dx²−y² − (dxz + dyz)/2 − dz² is +0.01, with z along the axis of Vzz; Au2's d orbitals hold 9.77 electrons, and dxy + dx²−y² − (dxz + dyz)/2 − dz² is −0.03, with z along the axis of Vzz; Au3's d orbitals hold 9.74 electrons, and dxy + dx²−y² − (dxz + dyz)/2 − dz² is +0.02, with z along the axis of Vzz. These counts move charge from anions to cations, so they compare only between sites with like neighbours, and to about 0.03 electron. A positive imbalance makes Vzz more positive, but uneven p orbitals, which aren't counted, often outweigh it.", "The gradient at Au1, Au2 and Au3 is less sure than the known error says. Those of linear gold(I) were 11 to 38% too small, and those of square-planar gold(III) up to 1.9 mm/s off, most of all where the measured one is near zero.", "At Sc, Zn1 and Zn2, a coarser mesh of k-points may change the gradient by up to a quarter, or by 0.04 × 10²¹ V/m² where it is small.", "Where the asymmetry is near 1, Vzz's sign and axis say little."]}, "run_times": {"this_property": ["r²SCAN single point with electric field gradients (13 atoms, 1,008 k-points): 3.3 min on 4 vCPUs (Intel Xeon).", "r²SCAN single point with electric field gradients on a coarser k-mesh as a check (13 atoms, 500 k-points): 38 s on 4 vCPUs (Intel Xeon).", "r²SCAN single point (13 atoms, 500 k-points): 35 s on 16 vCPUs (Intel Xeon).", "Together these used 25 vCPU-minutes."]}}